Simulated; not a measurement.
{"case": "Mg in place of Al or Ga at the interface of Al₀.₅Ga₀.₅As on GaAs(001)", "method": "The results below are calculated by density functional theory, and not measured. Each follows the name of its functional. The learned potential PET-MAD relaxed 94 starting structures. From its lowest and displacements of the best, r²SCAN in our DFT code (PAW, 500 eV, Gaussian smearing of 0.1 eV) relaxed 20 to 0.02 eV/Å on a shifted 3×3 k-mesh, and gave the listed sites' values on 7×7. The cell keeps the clean superlattice's size. HSE06, also in our DFT code, ran on the whole cell at r²SCAN's structures. Its value is its difference from r²SCAN on 2×2, added to r²SCAN's. Taking that on 2×2 with another shift instead moves the energies and shifts that are given by up to 0.01 eV. For 4 of HSE06's sites our DFT code warned that a state with a gap or unpaired electrons might lie lower, which wasn't pursued. Band edges are the bulk crystal's in the same functional, placed in the cell by the potential at its atoms. For the lower density, only each region's lowest site, and any undistorted rival of a distorted one, were relaxed again by r²SCAN in a wider cell, with spin where they had it and values on 4×4. The meshes leave a change of under about 0.03 eV between the densities unresolved. A site has spin only where a moment is given. Nothing has spin–orbit coupling.", "check_against_measurements": "Eight partition energies, of B, P and As between Si or Ge and SiGe and of Be and Zn at junctions on GaAs and InP, were compared with values worked out from measured concentrations, after scaling to the measured alloy where that differed. r²SCAN had the preferred side right in all eight and missed them by 0.05 eV (root mean square), and HSE06 by 0.07 eV, against 0.12 eV for guessing no preference. Arsenic was tested only against Ge, and the values on Si are means over two ordered alloys, of which that with 25% Ge gave P no preference. No measurement tested the segregation energies to the interface itself, the shifts, the offsets, any interstitial, any other dopant or host, or any other sort of junction.", "numerical_checks": "In 13 cases at such junctions, r²SCAN single points in VASP came within 0.02 eV of our DFT code's for one segregation energy each and any shift, and a finer k-mesh moved those by up to 0.02 eV. A longer search found no lower site for that energy. In eight more, with Li, Na, Cu, Br, Tl, Pb, Sc and Cd, r²SCAN in VASP came within 0.03 eV.", "limits": "This is one ordered interface at 0 K, with one dopant atom in each cell. It has no steps, dislocations, vacancies, clusters or second phases, which can dominate a real sample, and nothing tests whether so much of the dopant would dissolve.", "interface": "Calculated figures here are r²SCAN's, unless another method is named. The cell is a coherent (001) superlattice of 28 Å of GaAs and 28 Å of Al₀.₅Ga₀.₅As, in the zinc-blende structure, at r²SCAN's lattice constant of GaAs (a = 5.667 Å). The Al₀.₅Ga₀.₅As is compressed by 0.1% in the plane. The Al₀.₅Ga₀.₅As is an ordered stand-in for the random alloy, in which every As has two Al and two Ga neighbours. Its cations have the CuAu order, along an axis in the interface's plane. The two crystals share a plane of As at each interface, which is counted with the crystal below it. The atoms and the period were relaxed in r²SCAN from the ideal lattice's sites. No intermixed or stepped interface was tried, and there are no dislocations.", "definitions": "The segregation energy is that of the cell with Mg on the lowest site found at the interface, less that with it on the lowest found in one side's interior, both in place of Al or Ga. It is negative where the dopant prefers the interface, which reaches from about 4.5 Å under the boundary to 3.6 Å over it. The boundary is the height at which GaAs, below, meets Al₀.₅Ga₀.₅As. The energies in sites count from that lowest site at the interface. Every cell is neutral and has one dopant, so in an interior too the dopants form a sheet. Its carriers can pass to the other side, 1 to 2 nm away, so that reference isn't a bulk crystal's at a set Fermi level. The shift is the rise that the dopant gives to the bands of Al₀.₅Ga₀.₅As against those of GaAs, from the electrostatic potential at each side's deep atoms, followed along its slope to the boundary. Only one of the cell's two interfaces is doped. An offset is the edge of Al₀.₅Ga₀.₅As less that of GaAs. Sites that replace different atoms are compared at the chemical potentials that the crystals GaAs and AlGaAs₂ set. It wasn't tried in place of As or as an interstitial, where it may lie lower.", "dopant_density_in_1e14_per_cm2": 1.56, "segregation_energy_eV": {"from the interior of GaAs": {"r2SCAN": 0.01, "HSE06": 0.02}, "from the interior of Al₀.₅Ga₀.₅As": {"r2SCAN": -0.03, "HSE06": -0.04}}, "band_offset_shift_eV": {"r2SCAN": null, "HSE06": null}, "lowest_site_at_the_interface": {"relaxed_in": "r2SCAN", "place": "the first atomic layer of Al₀.₅Ga₀.₅As", "sort": "in place of Ga", "height_over_the_boundary_A": 1.4, "neighbours": "4 As at 2.53 to 2.55 Å", "replaces_atom": 83}, "partition_energy_eV": {"inside Al₀.₅Ga₀.₅As less inside GaAs": {"r2SCAN": 0.04, "HSE06": 0.06}}, "band_offsets_eV": {"r2SCAN": {"clean": {"valence": -0.25, "conduction": 0.26}}, "HSE06": {"clean": {"valence": -0.25, "conduction": 0.24}}}, "at_a_lower_density_in_r2SCAN": {"dopant_density_in_1e14_per_cm2": 0.78, "segregation_energy_eV": {"from the interior of GaAs": 0.0, "from the interior of Al₀.₅Ga₀.₅As": -0.04}, "band_offset_shift_eV": null, "neighbours_at_the_interface": "4 As at 2.55 Å"}, "sites": [{"relaxed_in": "r2SCAN", "place": "the interior of GaAs", "sort": "in place of Ga", "height_over_the_boundary_A": -15.6, "neighbours": "4 As at 2.53 Å", "replaces_atom": 33, "counts_as_the_interface": false, "energy_eV": {"r2SCAN": -0.01, "HSE06": -0.02}}, {"relaxed_in": "r2SCAN", "place": "the eighth atomic layer of GaAs", "sort": "in place of Ga", "height_over_the_boundary_A": -9.9, "neighbours": "4 As at 2.53 Å", "replaces_atom": 49, "counts_as_the_interface": false, "energy_eV": {"r2SCAN": 0.0}}, {"relaxed_in": "r2SCAN", "place": "the fourth atomic layer of GaAs", "sort": "in place of Ga", "height_over_the_boundary_A": -4.2, "neighbours": "4 As at 2.53 to 2.54 Å", "replaces_atom": 67, "counts_as_the_interface": true, "energy_eV": {"r2SCAN": 0.02}, "band_offset_shift_eV": {"r2SCAN": null}}, {"relaxed_in": "r2SCAN", "place": "the second atomic layer of GaAs", "sort": "in place of Ga", "height_over_the_boundary_A": -1.4, "neighbours": "4 As at 2.53 to 2.54 Å", "replaces_atom": 75, "counts_as_the_interface": true, "energy_eV": {"r2SCAN": 0.02, "HSE06": 0.01}, "band_offset_shift_eV": {"r2SCAN": null, "HSE06": null}}, {"relaxed_in": "r2SCAN", "place": "the first atomic layer of Al₀.₅Ga₀.₅As", "sort": "in place of Al", "height_over_the_boundary_A": 1.4, "neighbours": "4 As at 2.53 to 2.54 Å", "replaces_atom": 81, "counts_as_the_interface": true, "energy_eV": {"r2SCAN": 0.03}, "band_offset_shift_eV": {"r2SCAN": null}}, {"relaxed_in": "r2SCAN", "place": "the first atomic layer of Al₀.₅Ga₀.₅As", "sort": "in place of Ga", "height_over_the_boundary_A": 1.4, "neighbours": "4 As at 2.53 to 2.55 Å", "replaces_atom": 83, "counts_as_the_interface": true, "energy_eV": {"r2SCAN": 0.0, "HSE06": 0.0}, "band_offset_shift_eV": {"r2SCAN": null, "HSE06": null}}, {"relaxed_in": "r2SCAN", "place": "the interior of Al₀.₅Ga₀.₅As", "sort": "in place of Al", "height_over_the_boundary_A": 12.8, "neighbours": "4 As at 2.54 Å", "replaces_atom": 113, "counts_as_the_interface": false, "energy_eV": {"r2SCAN": 0.09}}, {"relaxed_in": "r2SCAN", "place": "the interior of Al₀.₅Ga₀.₅As", "sort": "in place of Ga", "height_over_the_boundary_A": 12.8, "neighbours": "4 As at 2.54 to 2.55 Å", "replaces_atom": 115, "counts_as_the_interface": false, "energy_eV": {"r2SCAN": 0.03, "HSE06": 0.04}}], "change_in_an_electrons_potential_energy": {"about": "In r²SCAN, with the dopant on that lowest site: the median over the other atoms in slices of 4 Å, against the deep atoms of GaAs.", "height_over_the_boundary_A": [-26, -22, -18, -14, -10, -6, -1, 2, 6, 10, 14, 18, 22, 26, 28], "eV": [0.01, 0.0, -0.01, -0.01, 0.02, 0.08, 0.28, 0.38, 0.32, 0.23, 0.16, 0.12, 0.08, 0.05, 0.03]}, "why_null": ["For r²SCAN's shift, HSE06's shift, the lower density's shift and a shift in sites: the doped cell has a partly filled band or bent bands, so that the shift depends on where it's read."], "structures": {"about": "Cartesian positions in Å, both relaxed in r²SCAN. The doped one has the lowest site at the interface, and began from PET-MAD's relaxed structure. Atoms count from 1.", "cell": [[8.0147, 0.0, 0.0], [0.0, 8.0147, 0.0], [0.0, 0.0, 56.7324]], "boundary_z": 27.62, "clean": ["Ga 0.001 0.000 0.704", "Ga 4.008 4.008 0.704", "Ga 4.007 0.001 0.701", "Ga 0.001 4.008 0.701", "As 2.005 0.001 2.119", "As 6.013 4.009 2.119", "As 6.011 -0.002 2.119", "As 2.004 4.005 2.119", "Ga 2.004 2.003 3.536", "Ga 6.013 6.011 3.536", "Ga 2.005 6.011 3.534", "Ga 6.011 2.003 3.533", "As 4.008 2.004 4.951", "As 0.002 6.010 4.951", "As 4.009 6.010 4.951", "As 0.000 2.002 4.951", "Ga 0.001 -0.001 6.368", "Ga 4.008 4.007 6.368", "Ga 4.008 0.000 6.367", "Ga 0.001 4.006 6.367", "As 2.005 0.000 7.784", "As 6.012 4.008 7.785", "As 6.012 0.000 7.784", "As 2.005 4.006 7.784", "Ga 2.004 2.003 9.201", "Ga 6.012 6.011 9.202", "Ga 2.005 6.011 9.200", "Ga 6.010 2.004 9.200", "As 4.008 2.005 10.618", "As 0.001 6.011 10.617", "As 4.008 6.012 10.618", "As -0.001 2.004 10.617", "Ga -0.001 0.000 12.034", "Ga 4.007 4.008 12.035", "Ga 4.006 0.001 12.034", "Ga 0.000 4.008 12.034", "As 2.003 0.002 13.451", "As 6.010 4.010 13.451", "As 6.010 0.003 13.450", "As 2.003 4.009 13.451", "Ga 2.001 2.006 14.867", "Ga 6.009 6.014 14.867", "Ga 2.002 6.013 14.868", "Ga 6.008 2.006 14.867", "As 4.005 2.007 16.284", "As -0.002 6.013 16.284", "As 4.006 6.014 16.284", "As -0.003 2.006 16.284", "Ga -0.002 0.002 17.700", "Ga 4.005 4.010 17.701", "Ga 4.004 0.003 17.701", "Ga -0.003 4.010 17.700", "As 2.000 0.003 19.118", "As 6.008 4.011 19.118", "As 6.008 0.004 19.117", "As 2.000 4.010 19.117", "Ga 2.001 2.007 20.535", "Ga 6.008 6.015 20.534", "Ga 2.001 6.014 20.534", "Ga 6.008 2.007 20.534", "As 4.004 2.006 21.951", "As -0.003 6.013 21.950", "As 4.004 6.014 21.951", "As -0.003 2.007 21.951", "Ga -0.002 0.002 23.366", "Ga 4.005 4.010 23.366", "Ga 4.005 0.002 23.368", "Ga -0.003 4.010 23.368", "As 2.000 0.000 24.783", "As 6.007 4.008 24.783", "As 6.011 0.001 24.783", "As 2.003 4.008 24.783", "Ga 2.004 2.004 26.198", "Ga 6.011 6.012 26.198", "Ga 2.004 6.011 26.201", "Ga 6.012 2.004 26.201", "As 4.006 2.003 27.619", "As -0.002 6.011 27.619", "As 4.009 6.009 27.619", "As 0.003 2.003 27.619", "Al 0.002 -0.001 29.036", "Al 4.009 4.006 29.037", "Ga 4.009 -0.001 29.037", "Ga 0.001 4.007 29.036", "As 2.002 -0.002 30.456", "As 6.010 4.006 30.456", "As 6.015 -0.003 30.457", "As 2.007 4.004 30.457", "Al 2.006 2.000 31.876", "Al 6.012 6.009 31.876", "Ga 2.005 6.008 31.878", "Ga 6.013 2.002 31.878", "As 4.007 2.003 33.297", "As -0.002 6.010 33.297", "As 4.012 6.006 33.297", "As 0.006 1.998 33.297", "Al 0.002 -0.003 34.717", "Al 4.009 4.004 34.717", "Ga 4.010 -0.003 34.718", "Ga 0.001 4.005 34.717", "As 2.003 -0.001 36.137", "As 6.010 4.007 36.137", "As 6.016 -0.005 36.137", "As 2.008 4.002 36.137", "Al 2.005 2.001 37.557", "Al 6.012 6.008 37.557", "Ga 2.005 6.008 37.557", "Ga 6.012 2.001 37.558", "As 4.006 2.004 38.977", "As -0.002 6.011 38.977", "As 4.011 6.006 38.978", "As 0.004 1.999 38.977", "Al 0.000 -0.002 40.397", "Al 4.007 4.005 40.398", "Ga 4.007 -0.002 40.398", "Ga 0.000 4.005 40.397", "As 2.001 0.001 41.818", "As 6.008 4.009 41.818", "As 6.013 -0.004 41.818", "As 2.006 4.003 41.817", "Al 2.002 2.002 43.238", "Al 6.010 6.010 43.238", "Ga 2.002 6.010 43.238", "Ga 6.010 2.003 43.238", "As 4.003 2.006 44.658", "As -0.004 6.013 44.658", "As 4.008 6.008 44.658", "As 0.001 2.001 44.658", "Al -0.003 0.000 46.078", "Al 4.004 4.007 46.078", "Ga 4.004 0.000 46.078", "Ga -0.003 4.007 46.078", "As 1.998 0.004 47.498", "As 6.005 4.011 47.498", "As 6.011 -0.001 47.498", "As 2.003 4.006 47.498", "Al 2.001 2.005 48.918", "Al 6.008 6.012 48.918", "Ga 2.001 6.012 48.918", "Ga 6.008 2.005 48.918", "As 4.002 2.008 50.338", "As -0.005 6.015 50.338", "As 4.007 6.010 50.338", "As 0.000 2.002 50.338", "Al -0.002 0.001 51.759", "Al 4.005 4.009 51.759", "Ga 4.006 0.002 51.757", "Ga -0.002 4.008 51.757", "As 2.001 0.003 53.178", "As 6.008 4.012 53.178", "As 6.010 0.000 53.179", "As 2.003 4.006 53.179", "Al 2.003 2.005 54.598", "Al 6.010 6.013 54.598", "Ga 2.003 6.012 54.599", "Ga 6.010 2.006 54.599", "As 4.005 2.007 56.016", "As -0.002 6.013 56.016", "As 4.008 6.010 56.016", "As 0.000 2.003 56.016"], "doped": ["Ga 0.002 -0.007 0.692", "Ga 4.009 4.001 0.692", "Ga 4.009 -0.007 0.690", "Ga 0.002 4.000 0.689", "As 2.006 -0.006 2.108", "As 6.013 4.001 2.108", "As 6.012 -0.009 2.108", "As 2.005 3.998 2.108", "Ga 2.005 1.996 3.522", "Ga 6.012 6.003 3.522", "Ga 2.005 6.003 3.520", "Ga 6.012 1.996 3.520", "As 4.009 1.995 4.938", "As 0.001 6.002 4.938", "As 4.008 6.002 4.938", "As 0.001 1.995 4.938", "Ga 0.001 -0.009 6.352", "Ga 4.008 3.998 6.352", "Ga 4.008 -0.009 6.351", "Ga 0.001 3.998 6.352", "As 2.005 -0.010 7.768", "As 6.012 3.997 7.769", "As 6.011 -0.010 7.768", "As 2.004 3.997 7.769", "Ga 2.004 1.993 9.183", "Ga 6.011 6.001 9.183", "Ga 2.004 6.001 9.183", "Ga 6.011 1.993 9.183", "As 4.008 1.992 10.600", "As 0.001 6.000 10.599", "As 4.008 6.000 10.600", "As 0.000 1.992 10.599", "Ga 0.000 -0.011 12.014", "Ga 4.008 3.996 12.014", "Ga 4.008 -0.011 12.015", "Ga 0.000 3.996 12.013", "As 2.003 -0.012 13.431", "As 6.012 3.996 13.429", "As 6.012 -0.012 13.431", "As 2.003 3.996 13.429", "Ga 2.002 1.993 14.846", "Ga 6.012 5.998 14.846", "Ga 2.002 5.998 14.846", "Ga 6.012 1.993 14.846", "As 4.007 1.994 16.259", "As 0.000 5.999 16.263", "As 4.007 5.997 16.259", "As 0.000 1.993 16.263", "Ga -0.001 -0.011 17.679", "Ga 4.007 3.995 17.679", "Ga 4.006 -0.012 17.671", "Ga -0.001 3.996 17.684", "As 2.007 -0.011 19.086", "As 6.008 3.997 19.095", "As 6.006 -0.010 19.086", "As 2.005 3.997 19.095", "Ga 2.007 1.989 20.510", "Ga 6.004 6.006 20.511", "Ga 2.006 6.005 20.511", "Ga 6.003 1.989 20.511", "As 4.005 1.990 21.929", "As -0.003 6.014 21.908", "As 4.005 6.006 21.929", "As -0.002 1.982 21.908", "Ga -0.002 -0.009 23.354", "Ga 4.004 3.998 23.352", "Ga 4.002 -0.008 23.366", "Ga -0.004 3.997 23.304", "As 1.993 -0.008 24.769", "As 6.032 3.997 24.722", "As 6.014 -0.007 24.767", "As 1.974 4.000 24.721", "Ga 2.001 2.022 26.180", "Ga 6.010 5.980 26.176", "Ga 1.999 5.981 26.182", "Ga 6.008 2.019 26.184", "As 4.002 2.039 27.539", "As -0.005 6.023 27.609", "As 4.007 5.950 27.532", "As -0.001 1.996 27.610", "Al 0.000 0.001 29.085", "Al 4.008 3.997 28.981", "Mg 4.010 -0.018 29.042", "Ga -0.002 4.012 29.030", "As 1.950 0.008 30.519", "As 6.000 4.016 30.446", "As 6.067 0.005 30.522", "As 2.013 4.014 30.444", "Al 1.984 2.010 31.882", "Al 6.036 6.019 31.883", "Ga 1.980 6.020 31.885", "Ga 6.038 2.011 31.885", "As 4.008 2.021 33.293", "As -0.002 5.991 33.340", "As 4.011 6.011 33.291", "As 0.007 2.037 33.339", "Al 0.002 0.007 34.715", "Al 4.009 4.016 34.716", "Ga 4.009 0.008 34.701", "Ga 0.003 4.015 34.764", "As 2.008 0.008 36.139", "As 5.998 4.015 36.161", "As 6.011 0.004 36.139", "As 2.020 4.011 36.162", "Al 2.010 2.004 37.564", "Al 6.009 6.023 37.563", "Ga 2.012 6.022 37.562", "Ga 6.007 2.004 37.562", "As 4.007 2.006 38.991", "As 0.001 6.020 38.981", "As 4.013 6.017 38.990", "As 0.003 2.003 38.981", "Al 0.002 0.004 40.401", "Al 4.009 4.012 40.401", "Ga 4.010 0.004 40.408", "Ga 0.002 4.011 40.395", "As 2.001 0.004 41.825", "As 6.012 4.012 41.820", "As 6.017 -0.001 41.825", "As 2.007 4.007 41.820", "Al 2.005 2.007 43.239", "Al 6.014 6.012 43.240", "Ga 2.005 6.012 43.239", "Ga 6.015 2.007 43.239", "As 4.008 2.007 44.659", "As 0.000 6.013 44.661", "As 4.012 6.008 44.659", "As 0.005 2.002 44.661", "Al 0.002 0.000 46.077", "Al 4.010 4.007 46.077", "Ga 4.010 0.000 46.075", "Ga 0.003 4.007 46.078", "As 2.004 0.001 47.497", "As 6.011 4.008 47.498", "As 6.015 -0.005 47.497", "As 2.009 4.003 47.498", "Al 2.006 2.002 48.915", "Al 6.013 6.009 48.915", "Ga 2.006 6.009 48.914", "Ga 6.013 2.001 48.914", "As 4.008 2.003 50.335", "As 0.000 6.011 50.335", "As 4.012 6.004 50.335", "As 0.005 1.997 50.334", "Al 0.002 -0.004 51.753", "Al 4.010 4.004 51.753", "Ga 4.010 -0.004 51.750", "Ga 0.003 4.003 51.749", "As 2.005 -0.003 53.172", "As 6.013 4.005 53.172", "As 6.014 -0.008 53.172", "As 2.007 4.000 53.172", "Al 2.006 1.999 54.589", "Al 6.013 6.006 54.589", "Ga 2.006 6.006 54.589", "Ga 6.013 1.998 54.589", "As 4.009 1.999 56.007", "As 0.002 6.006 56.007", "As 4.010 6.003 56.007", "As 0.003 1.995 56.007"]}, "run_times": ["r²SCAN relaxation in our DFT code, 21 runs (160 atoms): 239 to 1,005 s each on 16 vCPUs (AMD EPYC).", "search of the dopant's sites with the learned potential PET-MAD (160 atoms): 126 s on 16 vCPUs (Intel Xeon).", "r²SCAN single point in our DFT code, 12 runs (2 to 160 atoms): 5 to 137 s each on 16 vCPUs (AMD EPYC).", "r²SCAN single point in our DFT code, 17 runs (160 atoms): 229 to 482 s each on 32 vCPUs (AMD EPYC).", "HSE06 single point in our DFT code, 10 runs (160 atoms): 180 to 231 s each on 32 vCPUs (AMD EPYC).", "r²SCAN relaxation in our DFT code, 4 runs (320 atoms): 195 to 421 s each on 32 vCPUs (AMD EPYC).", "r²SCAN single point in our DFT code, 4 runs (320 atoms): 318 to 803 s each on 60 vCPUs (AMD EPYC, Intel Xeon).", "r²SCAN band edges of a bulk crystal in our DFT code, 4 runs (2 to 8 atoms): 2 to 16 s each on 16 vCPUs (AMD EPYC).", "HSE06 band edges of a bulk crystal in our DFT code, 2 runs (2 to 8 atoms): 8 to 33 s each on 16 vCPUs (AMD EPYC)."]}